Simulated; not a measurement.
{"film": "amorphous In–Ga oxide (In:Ga = 2:1)", "defect": "one added H", "method": "Plane-wave PAW DFT in VASP 6.6.1, with the potentials In_d, Ga_d_GW, Zn, O and H, at 450 eV, in a periodic amorphous cell of about 72 metal atoms, made self-consistent at the one k-point (¼, ¼, ¼). Each run begins with a rough one in PBEsol, which in a charged cell gives a BRMIX warning, as it starts from neutral atoms. Every run is a single point at a structure that r²SCAN relaxed in our DFT code, in a cell that a learned potential had quenched. A defect's structure is a minimum from a search about one site. It needn't be the lowest there, nor its charge the stable one. The cell has one defect for about 100 O, and a uniform background cancels any charge. Its O are matched to the perfect film's by the least movement, which also names any vacant site, and a distance from the defect is from the nearest of that site and its H. r²SCAN and LAK are meta-GGAs, and HSE06 is a screened hybrid. A hyperfine coupling, as ESR or ENDOR sees it, is between the cell's one unpaired electron and a nucleus, with the atoms at rest, scalar relativity and no spin–orbit coupling. It has an isotropic (Fermi contact) part and a dipolar one, and its principal values include both. The core's polarisation is included for O, and left out for the metals. The nuclear g-factors are 5.586 for ¹H, −0.758 for ¹⁷O, 1.231 for ¹¹⁵In, 1.344 for ⁶⁹Ga and 0.350 for ⁶⁷Zn, from PySCF's table. An atom's spin is that within its own sphere, so the atoms' spins add up to less than one, and H's small sphere holds only about 37% of a neutral H atom's. The spread is the share of the atoms over which the spin lies, by the participation ratio of their spins' sizes. The pattern's standard deviation is that in field of all the ESR lines together, resolved splittings included, from the couplings of all the cell's In, Ga and H, taken as those isotopes, over all directions, at a g of 2 and in a much greater field. It isn't one line's width, and where one nucleus gives most of it, ESR may see separate lines. In, Ga and Zn count as bonded to O within 2.65, 2.35 and 2.5 Å, and to H within 2.45, 2.2 and 2.25, and H to O within 1.3.", "film's_making": "The film is modelled by 8 cubic, periodic and stoichiometric cells of 180 atoms, with no surface and no hydrogen of their own. A learned potential cooled each from a melt, at 10 K/ps from 1,900 to 700 K, at no pressure. r²SCAN relaxed the cells to zero pressure, though a cube keeps a shear stress of about 1 GPa, and aged them: it put a vacancy (neutral, and +2) or a proton at each O, or a hydride beside each metal atom, relaxed, undid that and relaxed again, and kept any form that was over 0.04 eV lower with no O–O or metal–metal bond. A wider search can still find lower ones. A sputtered or ALD film isn't made so, and its structure may differ.", "known_errors": "Such a form is almost never the stable one, and many sites have none. Of about 2,100, 99% lay over the mean of the two neighbouring charges in HSE06, and a neutral H atom by 1.7 to 3.2 eV. In eight small radicals in r²SCAN, each element's largest principal values were on average within 3% of those of PySCF with all electrons. In another, whose spin lies in a p orbital of O, r²SCAN's isotropic part there was 50% too large, and HSE06's 4%. At a Zn with spin in its d shell, the core's term that is left out can exceed the isotropic coupling. In six defects' cells in r²SCAN, four k-points moved the largest isotropic coupling by at most 3%, though in three the gap closed, so a larger cell, which wasn't tried, might not hold the electron so. LAK's and HSE06's values are at r²SCAN's structure, and would differ at their own. No second code has repeated a film.", "lab_check": "Against the largest principal values at ten nuclei, of interstitial Zn in ZnSe, H in CaF₂, muonium in MgO and the radicals ZnH, GaO and InO, HSE06's median miss was 5%, with eight within 30%, which passes our bars of 15% and three quarters. r²SCAN's was 5%, and LAK's 6%. But the only Ga and In among them, in GaO and InO, were 46 and 68% too small in HSE06, 30 and 44% in r²SCAN, and 10 and 12% in LAK. We found no measured coupling of a vacancy, or in a film.", "series": "Hyperfine couplings: added H atoms in amorphous In–Ga oxide (In:Ga = 2:1)", "cell": {"name": "cell 5, site 123", "atoms_with_no_defect": "In48 Ga24 O108", "side_Å": 13.2, "film's_density_g/cm³": 6.44}, "charge": "0", "hydrogen_is": "H on metal", "atoms_within_4_Å_of_the_defect_or_described_below,_by_their_numbers_in_this_cell,_xyz_in_Å": "H 180: 0.00 0.00 0.00; O 99: 0.12 0.34 -1.84; In 20: 1.47 -1.28 -0.82; Ga 48: -1.07 1.84 -1.59; O 171: -2.48 0.46 -1.12; O 179: 2.55 -0.85 0.90; In 16: -0.46 -1.63 2.28; O 72: -1.01 2.74 0.03; O 175: 0.53 -2.76 0.77; O 137: -2.10 0.09 2.06; O 176: -0.03 -2.35 -1.88; In 46: -1.58 -0.98 -2.58; Ga 65: 2.47 0.63 1.99; O 107: 0.88 -0.31 3.20; O 97: 2.93 -0.14 -1.87; O 123: -2.06 -2.51 1.27; In 8: -3.34 -0.95 0.34; In 47: -2.52 2.03 1.36; O 177: 1.63 2.22 2.31; In 2: 1.86 1.51 -2.71; O 89: 0.29 2.79 -2.51; O 155: -2.62 -2.40 -1.25; In 11: -1.12 -3.60 -0.39", "about_this_form": ["This form is a minimum in r²SCAN, but not in HSE06. Relaxing it in HSE06 in our DFT code led to another structure, with a move of 1.4 Å and a formation energy about 2.2 eV lower, whose highest electron lies in the conduction band. All values here, HSE06's included, are at r²SCAN's structure."], "electrons": "one fewer than O²⁻, OH⁻, H⁻ and H₂ need, as with a neutral H atom or a hole on O", "energy_over_the_mean_of_the_two_neighbouring_charges'_forms_(at_−1,_the_one_that_was_searched_as_H⁻_on_metal)_in_HSE06_in_dft,_which_is_positive_if_this_form_is_never_the_stable_one_eV": 2.71, "spin's_spread": {"r²SCAN": 0.019, "LAK": 0.019, "HSE06": 0.018}, "atom_with_the_most_spin_in_its_sphere": {"r²SCAN": "H 180", "LAK": "H 180", "HSE06": "H 180"}, "nuclei,_which_are_any_H_and_the_atoms_with_the_most_spin_or_contact_density": [{"nucleus": "¹H of atom 180", "neighbours_(and_how_many_O_each_metal_has)": "In at 2.12 Å (6 O); nearest O at 1.87 and 2.76 Å", "spin_in_s,_p_and_d": {"r²SCAN": "0.258 0.002 0.000", "LAK": "0.259 0.001 0.000", "HSE06": "0.259 0.001 0.000"}, "isotropic_coupling_MHz": {"r²SCAN": 995, "LAK": 994, "HSE06": 984}, "principal_values_MHz": {"r²SCAN": [990, 995, 1000], "LAK": [988, 993, 999], "HSE06": [979, 983, 989]}}, {"nucleus": "¹⁷O of atom 99", "neighbours_(and_how_many_O_each_metal_has)": "Ga at 1.93 Å (5 O), In at 2.27 Å (5 O), In at 2.28 Å (7 O), In at 2.34 Å (6 O); H at 1.87 Å", "from_the_defect_Å": 1.87, "in_the_perfect_film": "Ga at 1.90 Å (5 O), In at 2.23 Å (7 O), In at 2.24 Å (5 O), In at 2.31 Å (6 O)", "moved_from_there_Å": 0.35, "spin_in_s,_p_and_d": {"r²SCAN": "0.012 0.210 0.000", "LAK": "0.013 0.230 0.000", "HSE06": "0.013 0.212 0.000"}, "isotropic_coupling_MHz": {"r²SCAN": -102, "LAK": -112, "HSE06": -98}, "principal_values_MHz": {"r²SCAN": [-61, -62, -184], "LAK": [-70, -71, -195], "HSE06": [-56, -57, -180]}}, {"nucleus": "¹⁷O of atom 179", "neighbours_(and_how_many_O_each_metal_has)": "Ga at 1.84 Å (5 O), In at 2.08 Å (6 O), In at 2.25 Å (6 O)", "from_the_defect_Å": 2.83, "in_the_perfect_film": "Ga at 1.87 Å (5 O), In at 2.05 Å (6 O), In at 2.20 Å (6 O)", "moved_from_there_Å": 1.82, "spin_in_s,_p_and_d": {"r²SCAN": "0.001 0.036 0.000", "LAK": "0.002 0.036 0.000", "HSE06": "0.002 0.033 0.000"}, "isotropic_coupling_MHz": {"r²SCAN": -11.2, "LAK": -12.6, "HSE06": -11.1}, "principal_values_MHz": {"r²SCAN": [-4.0, -4.2, -25.4], "LAK": [-5.9, -6.2, -25.9], "HSE06": [-4.4, -4.5, -24.3]}}, {"nucleus": "⁶⁹Ga of atom 48", "neighbours": "O at 1.85, 1.90, 1.93, 1.94 and 2.02 Å; nearest metal In at 3.02 Å", "from_the_defect_Å": 2.66, "in_the_perfect_film": "O at 1.87, 1.90, 1.91, 1.96 and 2.04 Å; nearest metal In at 3.04 Å", "moved_from_there_Å": 0.07, "spin_in_s,_p_and_d": {"r²SCAN": "-0.002 -0.003 0.000", "LAK": "-0.003 -0.003 0.000", "HSE06": "-0.002 -0.003 0.000"}, "isotropic_coupling_MHz": {"r²SCAN": -37.8, "LAK": -45.1, "HSE06": -35.3}, "principal_values_MHz": {"r²SCAN": [-36.5, -37.7, -39.1], "LAK": [-43.4, -44.7, -47.3], "HSE06": [-34.3, -35.3, -36.4]}}, {"nucleus": "¹¹⁵In of atom 20", "neighbours": "O at 2.08, 2.12, 2.13, 2.27, 2.34 and 2.38 Å; H at 2.12 Å; nearest metal Ga at 3.07 Å", "from_the_defect_Å": 2.12, "in_the_perfect_film": "O at 2.05, 2.08, 2.13, 2.31, 2.35 and 2.56 Å; nearest metal Ga at 3.24 Å", "moved_from_there_Å": 0.26, "spin_in_s,_p_and_d": {"r²SCAN": "-0.007 0.001 0.010", "LAK": "-0.007 0.000 0.009", "HSE06": "-0.006 0.002 0.010"}, "isotropic_coupling_MHz": {"r²SCAN": -202, "LAK": -175, "HSE06": -176}, "principal_values_MHz": {"r²SCAN": [-181, -210, -215], "LAK": [-153, -183, -188], "HSE06": [-151, -187, -191]}}, {"nucleus": "¹¹⁵In of atom 46", "neighbours": "O at 2.11, 2.19, 2.21, 2.23, 2.25, 2.28 and 2.51 Å; nearest metal Ga at 3.02 Å", "from_the_defect_Å": 3.18, "in_the_perfect_film": "O at 2.11, 2.22, 2.22, 2.23, 2.24, 2.25 and 2.46 Å; nearest metal Ga at 3.04 Å", "moved_from_there_Å": 0.09, "spin_in_s,_p_and_d": {"r²SCAN": "-0.001 -0.001 0.000", "LAK": "-0.002 -0.002 0.000", "HSE06": "-0.001 -0.001 0.000"}, "isotropic_coupling_MHz": {"r²SCAN": -32.8, "LAK": -38.6, "HSE06": -29.3}, "principal_values_MHz": {"r²SCAN": [-32.1, -32.7, -33.4], "LAK": [-37.6, -38.4, -39.8], "HSE06": [-28.8, -29.3, -29.8]}}, {"nucleus": "¹¹⁵In of atom 16", "neighbours": "O at 2.09, 2.09, 2.13, 2.20, 2.37 and 2.38 Å; nearest metal Ga at 3.25 Å", "from_the_defect_Å": 2.84, "in_the_perfect_film": "O at 2.13, 2.13, 2.16, 2.20, 2.30 and 2.32 Å; nearest metal Ga at 3.22 Å", "moved_from_there_Å": 0.29, "spin_in_s,_p_and_d": {"r²SCAN": "-0.002 0.000 0.002", "LAK": "-0.002 -0.001 0.002", "HSE06": "-0.002 0.000 0.002"}, "isotropic_coupling_MHz": {"r²SCAN": -50.2, "LAK": -54.5, "HSE06": -43.9}, "principal_values_MHz": {"r²SCAN": [-45.0, -52.3, -53.4], "LAK": [-49.6, -56.4, -57.6], "HSE06": [-38.1, -46.4, -47.3]}}], "ESR_pattern's_standard_deviation_mT": {"whole": {"r²SCAN": 28.3, "LAK": 26.6, "HSE06": 26.2}, "without_the_nucleus_that_adds_most": {"r²SCAN": 19.2, "LAK": 19.5, "HSE06": 18.8}}, "run_times": ["r²SCAN single point with spin, and hyperfine couplings, in VASP (181 atoms): 2,274 s on 16 vCPUs (AMD EPYC).", "LAK single point with spin, and hyperfine couplings, in VASP (181 atoms): 4,174 s on 16 vCPUs (AMD EPYC).", "HSE06 single point with spin, and hyperfine couplings, in VASP (181 atoms): 5,277 s on 32 vCPUs (Intel Xeon)."]}